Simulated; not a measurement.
{"reaction": "PMe2(NEtMe) → PMe2 + NEtMe", "what": "Loss of NEtMe from (ethylmethylamino)dimethylphosphine as a radical, in the gas", "ligands": {"Me": "methyl", "NEtMe": "ethylmethylamido"}, "about": "Each species is calculated as one uncharged molecule in vacuum, in its lowest form found, whatever its form in a real solid, liquid or vapour. Molecules are chosen to fill series, and some have never been made.", "series": ["Loss of NEtMe from MMe2(NEtMe) as a radical, in the gas", "Loss of X from PMe2X as a radical, in the gas", "Loss of NEtMe from P(NEtMe)Z2 as a radical, in the gas"], "method": {"program": "The DFT code, in Gaussian basis sets, with all electrons and scalar relativity (X2C).", "structures": "Shapes, conformers and spins were searched with the learned potential OrbMol-v2. The lowest few of each spin were then relaxed in PBE0-D3(BJ), which also gave the harmonic vibrations. That used x2c-TZVPPall on C and H, and the energies' basis on other atoms.", "energies": "Single points on those structures, each with a search for lower electronic states, in x2c-TZVPPall (quadruple zeta from K on) with added diffuse functions, and with no counterpoise correction. Open shells are unrestricted, and so is a singlet where that lowers it. Each species has the spin that is lowest in ωB97M-V, which is the main method. ωB97M(2) is a double hybrid.", "CCSD(T)": "On restricted Hartree–Fock orbitals, in x2c-TZVPPall, plus MP2's change on going to x2c-QZVPPall with added diffuse functions. Hf to Hg instead have cc-pwCVTZ-PP and cc-pwCVQZ-PP, with core potentials. The valence is correlated, with any shells just under it, and the rest is frozen. It isn't extrapolated to a complete basis.", "thermal_terms": "An ideal gas at 1 bar, of rigid rotors with PBE0-D3(BJ)'s unscaled harmonic vibrations. The entropy of modes under about 100 cm⁻¹ is damped by Grimme's formula. Only one conformer counts, so entropies and free energies of floppy molecules are rough. All the methods share these terms, and the spin–orbit shift.", "charges_and_bond_orders": "Intrinsic charges and spin populations come from the DFT code's own form of intrinsic atomic orbitals, and bond orders are Wiberg–Mayer indices in similar orbitals.", "spin_orbit_coupling": "Only degenerate radicals' first-order lowering is counted, from their PBE0 orbitals, or for a free atom from the DFT code's built-in PBE atom."}, "check_against_measurements": "This reaction counts as unchecked, as the check had too few cases like it. On 36 measured main-group bond enthalpies (nearly all to H, halogens or alkyls, and none of them to Ga or In), ωB97M-V is off by a mean of 10 kJ/mol (3.1%), and passes the marks that were set beforehand.", "check_of_the_search": "Of 139 random reactions that were searched again, with 2.5 times the effort and other random starts, 0 of 263 species and 2 of 32 saddles came out over 4 kJ/mol lower. The largest fall in a barrier was 41 kJ/mol (13%). The reaction enthalpies moved by a mean of 0.1 kJ/mol (0.04%). That leaves out 1 whose repeat hadn't ended.", "products_less_reactants": {"enthalpy_at_298_K_kJ_per_mol": {"ωB97M-V": 293.3, "PBE0-D3(BJ)": 274.5, "r²SCAN-D4": 256.1, "ωB97M(2)": 297.8, "CCSD(T)": 291.2}, "agreement": "The 5 values agree on its sign. They span 42 kJ/mol, or 14% of ωB97M-V's.", "its_parts_kJ_per_mol": {"ωB97M-V electronic energy": 308.4, "spin–orbit shift": 0.0, "PBE0-D3(BJ) zero-point energy": -18.7, "heating to 298 K": 3.5}, "PBE0-D3(BJ)_entropy_at_298_K_J_per_mol_K": 195, "ωB97M-V_Gibbs_energy_at_1_bar_kJ_per_mol": {"298 K": 235, "500 K": 195, "700 K": 156}, "D3(BJ)_dispersion's_part_of_PBE0's_value_kJ_per_mol": 18.2}, "the_broken_bond_in_PBE0-D3(BJ)": {"ligand": "NEtMe", "distances_Å": {"P–N": 1.701}, "bond_order": 0.93, "relaxed_force_constant_N_per_m": 365, "ligand's_intrinsic_charge_e": -0.28, "ligand's_Bader_charge_e": -0.7, "electronic_energy_to_part_the_unrelaxed_fragments_kJ_per_mol": 300, "their_relaxation_afterwards_kJ_per_mol": {"the rest": -1, "the ligand": -11}}, "ceilings_on_the_rate": {"method": "A rough ceiling, as no path was searched: the equilibrium constant, times the rate at which the two products would rejoin if every collision of hard spheres 5 Å across did so, and at most kT/h. A barrier to rejoining, a change of spin or the need to line up makes the real rate lower, perhaps by powers of ten. It's the forward rate alone, in the high-pressure limit, so a small molecule at a reactor's pressure can be far slower, and a surface far faster. The rates aren't checked against measurements, and an error of 10 kJ/mol changes one 8-fold at 300 °C. The methods share their entropies, whose error can be tenfold too, and isn't in the spread.", "200 °C": {"log10_of_the_rate_per_s": {"ωB97M-V": -12.3, "PBE0-D3(BJ)": -10.2, "r²SCAN-D4": -8.2, "ωB97M(2)": -12.8, "CCSD(T)": -12.1}, "spread_across_methods_in_powers_of_ten": 4.6, "in_ωB97M-V": {"set_by": "the products' parting", "ΔH_kJ_per_mol": 292, "log10_of_the_prefactor_of_exp(−ΔH/RT)_per_s": 20.0}}, "300 °C": {"log10_of_the_rate_per_s": {"ωB97M-V": -6.7, "PBE0-D3(BJ)": -5.0, "r²SCAN-D4": -3.3, "ωB97M(2)": -7.1, "CCSD(T)": -6.5}, "spread_across_methods_in_powers_of_ten": 3.8, "in_ωB97M-V": {"set_by": "the products' parting", "ΔH_kJ_per_mol": 291, "log10_of_the_prefactor_of_exp(−ΔH/RT)_per_s": 19.9}}, "400 °C": {"log10_of_the_rate_per_s": {"ωB97M-V": -2.8, "PBE0-D3(BJ)": -1.3, "r²SCAN-D4": 0.1, "ωB97M(2)": -3.1, "CCSD(T)": -2.6}, "spread_across_methods_in_powers_of_ten": 3.2, "in_ωB97M-V": {"set_by": "the products' parting", "ΔH_kJ_per_mol": 290, "log10_of_the_prefactor_of_exp(−ΔH/RT)_per_s": 19.8}}}, "species": [{"species": "PMe2(NEtMe)", "name": "(ethylmethylamino)dimethylphosphine", "formula": "C5H14NP", "spin": "singlet", "starts_relaxed": {"by the learned potential": 32, "by DFT, until clearly higher": 3}, "in_PBE0-D3(BJ)": {"bonds_to_the_centre": [{"ligand": "Me", "count": 2, "distances_Å": {"P–C": 1.835}, "bond_order": 0.95, "relaxed_force_constant_N_per_m": 287, "ligand's_intrinsic_charge_e": -0.2}, {"ligand": "NEtMe", "count": 1, "distances_Å": {"P–N": 1.701}, "bond_order": 0.93, "relaxed_force_constant_N_per_m": 365, "ligand's_intrinsic_charge_e": -0.28}], "angles_degrees": {"C–P–C": [98], "C–P–N": [102, 105]}, "centre's_charge_e": {"intrinsic": 0.7, "Bader": 1.77}, "dipole_moment_D": 1.36, "highest_filled_level_eV": -6.25, "orbital_gap_eV": 6.04, "zero_point_energy_kJ_per_mol": 489.5, "entropy_at_298_K_J_per_mol_K": 412, "strongest_harmonic_infrared_bands_[cm⁻¹,km/mol]": [[1034, 87], [2993, 58], [3017, 58], [3041, 46], [3123, 114]], "atoms_Å": "P 0.000 0.000 0.000; C -1.174 1.226 0.698; H -0.815 1.518 1.687; H -1.276 2.129 0.092; H -2.153 0.760 0.814; C 1.432 1.133 -0.257; H 1.170 2.031 -0.822; H 1.815 1.439 0.719; H 2.231 0.605 -0.779; C 0.857 -1.815 -2.835; C -0.469 -1.579 -2.124; N -0.637 -0.255 -1.556; C -0.783 0.807 -2.521; H 1.006 -1.111 -3.656; H 0.894 -2.823 -3.253; H 1.691 -1.708 -2.139; H -1.296 -1.756 -2.823; H -0.579 -2.303 -1.314; H -1.552 0.539 -3.252; H 0.139 1.034 -3.073; H -1.108 1.725 -2.030"}}, {"species": "PMe2", "name": "dimethylphosphorus", "formula": "C2H6P", "spin": "doublet", "⟨S²⟩_in_ωB97M-V": 0.753, "starts_relaxed": {"by the learned potential": 16, "by DFT, until clearly higher": 1}, "in_PBE0-D3(BJ)": {"bonds_to_the_centre": [{"ligand": "Me", "count": 2, "distances_Å": {"P–C": 1.839}, "bond_order": 1.02, "relaxed_force_constant_N_per_m": 285, "ligand's_intrinsic_charge_e": -0.17}], "angles_degrees": {"C–P–C": [98]}, "centre's_charge_e": {"intrinsic": 0.34, "Bader": 1.01}, "centre's_intrinsic_spin_population": 0.97, "dipole_moment_D": 1.52, "highest_filled_level_eV": -5.94, "orbital_gap_eV": 3.81, "zero_point_energy_kJ_per_mol": 193.1, "entropy_at_298_K_J_per_mol_K": 293, "strongest_harmonic_infrared_bands_[cm⁻¹,km/mol]": [[718, 21], [967, 27], [1459, 22], [3030, 22], [3103, 15]], "atoms_Å": "P 0.000 0.000 0.000; C 0.549 -0.385 -1.713; H -0.306 -0.633 -2.349; H 1.062 0.476 -2.142; H 1.233 -1.237 -1.720; C -0.792 -1.613 0.393; H -1.197 -1.593 1.405; H -0.068 -2.429 0.323; H -1.608 -1.826 -0.304"}}, {"species": "NEtMe", "name": "ethylmethylaminyl radical", "formula": "C3H8N", "smiles": "CC[N]C", "spin": "doublet", "⟨S²⟩_in_ωB97M-V": 0.754}], "run_times": ["search over shapes, conformers and spins, with the learned potential OrbMol-v2, 3 runs (9 to 21 atoms): 14 to 56 s each on 4 vCPUs (AMD EPYC, Intel Xeon).", "PBE0-D3(BJ) relaxations and vibrations, in the DFT code (21 atoms): 115 s on 8 vCPUs (AMD EPYC).", "single points in four functionals, with PBE0's charges and bond orders, in the DFT code (21 atoms): 71 s on 8 vCPUs (AMD EPYC).", "PBE0-D3(BJ) relaxations and vibrations, in the DFT code, 2 runs (9 to 12 atoms): 32 to 53 s each on 4 vCPUs (AMD EPYC).", "single points in four functionals, with PBE0's charges and bond orders, in the DFT code, 2 runs (9 to 12 atoms): 47 to 57 s each on 4 vCPUs (AMD EPYC).", "CCSD(T) in a triple-zeta basis, and MP2 in a quadruple-zeta one, in the DFT code (21 atoms): 271 s on 16 vCPUs (AMD EPYC).", "CCSD(T) in a triple-zeta basis, and MP2 in a quadruple-zeta one, in the DFT code, 2 runs (9 to 12 atoms): 36 to 94 s each on 8 vCPUs (AMD EPYC).", "PBE0-D3(BJ) single points of the two unrelaxed fragments, in the DFT code (12 atoms): 8 s on 4 vCPUs (AMD EPYC)."]}